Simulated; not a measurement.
{"formula": "Na6VF8", "space_group": "Fm-3m", "property": "electric field gradients and quadrupole couplings", "method": {"name": "r²SCAN+U (U = 1 eV on V)", "program": "dft", "known_error": "In our tests on 74 crystals, none a known magnet or with a U, 83 quadrupole couplings lay typically 10% from the measured ones, but small ones can be far off, and in four salts with nearly degenerate d orbitals Fe's Mössbauer splittings were mostly 1.6 to 3 times too large."}, "notes": ["The gradients are for atoms at rest. Vzz is the tensor's principal value of largest size. A coupling is the size of eQVzz/h, for the isotope's tabulated quadrupole moment Q (Stone, IAEA, INDC(NDS)-0833, 2021). A site's number counts its element's sites in the structure's order.", "The gradients are those of the magnetic state, whose order, uneven filling of the orbitals or slight distortion can give a site a gradient or an asymmetry that the structure's symmetry forbids. Where it makes a site's atoms differ, the largest is given. An NQR line leaves out the hyperfine field of that order, which would split it.", "The remaining notes are on the crystal's structure and ground state.", "In our tests on five chlorides and bromides, the gap in r²SCAN with a U was up to 1.5 eV too narrow. We have tested no fluoride, whose gap may be several eV too narrow.", "r²SCAN+U can choose the wrong magnetic order, or give one to a crystal that really has none."], "caution": "The crystal's structure or ground state is in some doubt; see the notes after the results.", "values": {"sites": {"Na": {"Vzz_1e21_V_per_m2": 0.41, "asymmetry": 0.5, "Vzz_axis": "along ⟨110⟩", "isotope": "23Na", "quadrupole_coupling_size_MHz": 1.04, "highest_NQR_line_MHz": 0.539}, "V": {"Vzz_1e21_V_per_m2": 0.0}, "F1": {"Vzz_1e21_V_per_m2": 0.0}, "F2": {"Vzz_1e21_V_per_m2": 2.74, "asymmetry": 0.0}}}, "structure": {"cell": {"a": 9.2}, "sites": [["Na", "24d", 0, 0.25, 0.25], ["V", "4a", 0, 0, 0], ["F", "8c", 0.25, 0.25, 0.25], ["F", "24e", 0.226, 0, 0]], "relaxed_in": "r²SCAN+U (U = 1 eV on V)", "starting_structure": "a calculated one from the Alexandria database"}, "ground_state": {"method": "r²SCAN+U", "program": "dft", "energy_above_hull_meV_per_atom": 6, "magnetic_order": "ferromagnetic", "kind_of_order_is_decided_in_this_method": false}, "notes_on_the_results": {"notes": ["The remaining notes are on the crystal's structure and ground state.", "The magnetic order is undecided, since the lowest states are too close to rank with confidence.", "The gap depends on the order: in r²SCAN+U and on the same k-points, another state, with opposed spins and no net moment, has a gap that is 0.09 eV wider."]}, "run_times": {"this_property": ["r²SCAN+U single point with electric field gradients (15 atoms, 6×6×6 k-mesh, spin-polarised): 16 s on 4 vCPUs (AMD EPYC)."]}}